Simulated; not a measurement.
{"formula": "C12H2AgBr2N4", "space_group": "P-1", "property": "Seebeck coefficient against doping and temperature", "of": {"carriers": "electrons"}, "method": {"name": "Boltzmann equation at a constant relaxation time, on r²SCAN's bands with spin–orbit coupling and without rVV10", "program": "The DFT code and BoltzTraP2 26.3.1", "known_error": "In our tests on 18 doped crystals with gaps under 1 eV in r²SCAN, it missed 76 measured coefficients by 24 μV/K in the median, and nine in ten by under 100. Our checks add no k-points between the lines that a note describes, so a value can occasionally be off by several times what they show, above all where many bands cross near an edge, as in a supercell."}, "notes": ["Each mass is that of one parabolic band with as many electrons and the same conductivity or Seebeck coefficient. Those are of the electrons alone, and count the undoped crystal's own among them.", "The values without an axis are for grains of all orientations side by side. In so low a symmetry the axes are the conductivity's principal ones, which are found anew at each doping and temperature.", "While one sign of carrier conducts, the coefficient depends on how the relaxation time changes with energy, and not on its length. The second set of values has scattering in proportion to the density of states, which in doped crystals missed measurements by more, nearly always falling short, and sometimes had the wrong sign.", "The highest power factor is sought among the dopings of 10¹⁷ to 10²¹ per cm³ that give the coefficient the carriers' own sign, and leave the Fermi level within 0.5 eV of the gap.", "Doping only moves the Fermi level in the static crystal's bands, which is crude at 10²¹ per cm³. Phonon drag and polarons are left out, and whether the crystal can be so doped or so heated isn't calculated.", "The remaining notes are on the crystal's structure and ground state.", "r²SCAN+rVV10 puts Cu's and Ag's filled d levels too high, so such a compound's gap is typically 0.6 to 1.1 eV too narrow, and can close."], "caution": "Some of these results are doubtful; see the notes after them.", "values": {"net_doping_per_cm3": [1e+18, 1e+19, 1e+20, 1e+21], "seebeck_coefficient_microvolt_per_K": {"300 K": [-491, -418, -226, -46], "600 K": [50, -18, -228, -64], "900 K": [62, 54, -30, -62]}, "seebeck_coefficient_with_scattering_by_density_of_states_microvolt_per_K": {"300 K": [-469, -358, -170, -17], "600 K": [26, -35, -202, -46], "900 K": [71, 63, -18, -51]}, "seebeck_coefficient_by_axis_microvolt_per_K": {"best conducting": {"300 K": [-491, -414, -222, -42], "600 K": [67, -2, -223, -61], "900 K": [81, 73, -14, -59]}, "second": {"300 K": [-451, -422, -232, -49], "600 K": [82, 19, -222, -67], "900 K": [71, 63, -17, -64]}, "third": {"300 K": [-543, -427, -234, -52], "600 K": [-85, -144, -252, -66], "900 K": [-35, -44, -112, -67]}}, "conductivity_over_relaxation_time_1e18_per_ohm_m_s": {"300 K": [0.017, 0.14, 1.3, 8.0], "600 K": [0.41, 0.41, 0.89, 5.4], "900 K": [1.4, 1.4, 1.4, 4.0]}, "conductivity_over_relaxation_time_by_axis_1e18_per_ohm_m_s": {"best conducting": {"300 K": [0.03, 0.25, 2.3, 14], "600 K": [0.72, 0.72, 1.5, 9.2], "900 K": [2.5, 2.5, 2.5, 6.7]}, "second": {"300 K": [0.011, 0.093, 0.88, 5.8], "600 K": [0.32, 0.32, 0.63, 3.9], "900 K": [1.1, 1.1, 1.1, 2.9]}, "third": {"300 K": [0.0087, 0.075, 0.71, 4.6], "600 K": [0.17, 0.18, 0.49, 3.2], "900 K": [0.57, 0.58, 0.67, 2.3]}}, "undoped_seebeck_coefficient_microvolt_per_K": {"300 K": 10, "600 K": 57, "900 K": 63}, "undoped_seebeck_coefficient_with_scattering_by_density_of_states_microvolt_per_K": {"300 K": -98, "600 K": 33, "900 K": 72}, "undoped_seebeck_coefficient_by_axis_microvolt_per_K": {"best conducting": {"300 K": 6, "600 K": 74, "900 K": 82}, "second": {"300 K": 130, "600 K": 89, "900 K": 72}, "third": {"300 K": -202, "600 K": -78, "900 K": -35}}, "undoped_conductivity_over_relaxation_time_1e18_per_ohm_m_s": {"300 K": 0.0091, "600 K": 0.41, "900 K": 1.4}, "undoped_conductivity_over_relaxation_time_by_axis_1e18_per_ohm_m_s": {"best conducting": {"300 K": 0.016, "600 K": 0.73, "900 K": 2.5}, "second": {"300 K": 0.0074, "600 K": 0.33, "900 K": 1.1}, "third": {"300 K": 0.0038, "600 K": 0.17, "900 K": 0.57}}, "undoped_carriers_of_each_sign_per_cm3": {"300 K": 3.3e+17, "600 K": 2.2e+19, "900 K": 1e+20}, "fermi_level_above_the_conduction_band_bottom_eV": {"300 K": [-0.12, -0.07, 0.0, 0.09], "600 K": [-0.15, -0.14, -0.07, 0.08], "900 K": [-0.16, -0.15, -0.12, 0.06]}, "conductivity_mass_in_electron_masses": {"300 K": [2.0, 2.0, 2.2, 3.5], "600 K": [3.4, 3.4, 3.5, 5.2], "900 K": [5.0, 5.0, 5.1, 7.2]}, "seebeck_mass_in_electron_masses": {"300 K": [2.6, 2.6, 2.6, 1.5], "600 K": [2.0, 2.0, 1.9, 1.1], "900 K": [1.4, 1.4, 1.4, 0.81]}, "highest_power_factor_over_relaxation_time_1e10_W_per_m_K2_s": {"300 K": 7.2, "600 K": 6.7, "900 K": 3.0}, "doping_at_that_power_factor_per_cm3": {"300 K": 2e+20, "600 K": 3e+20, "900 K": 5e+20}, "seebeck_coefficient_at_that_power_factor_microvolt_per_K": {"300 K": -177, "600 K": -177, "900 K": -107}, "gap_of_these_bands_eV": 0.32}, "structure": {"cell": {"a": 7.185, "b": 7.713, "c": 11.509, "alpha": 84.25, "beta": 74.06, "gamma": 65.34}, "sites": [["Ag", "2i", 0.2249, 0.0094, 0.0152], ["C", "2i", 0.139, 0.6895, 0.7882], ["C", "2i", 0.1743, 0.5142, 0.7413], ["C", "2i", 0.18, 0.3743, 0.8301], ["C", "2i", 0.2118, 0.4925, 0.614], ["C", "2i", 0.2217, 0.6475, 0.5388], ["C", "2i", 0.2438, 0.3275, 0.5529], ["C", "2i", 0.2575, 0.6408, 0.4159], ["C", "2i", 0.275, 0.3224, 0.4301], ["C", "2i", 0.2804, 0.4785, 0.3552], ["C", "2i", 0.2941, 0.6041, 0.1426], ["C", "2i", 0.3071, 0.4598, 0.2285], ["C", "2i", 0.3496, 0.2833, 0.1798], ["N", "2i", 0.1062, 0.8354, 0.8283], ["N", "2i", 0.1806, 0.2723, 0.9114], ["N", "2i", 0.2812, 0.7154, 0.066], ["N", "2i", 0.3897, 0.1367, 0.1375], ["H", "2i", 0.2039, 0.7757, 0.5799], ["H", "2i", 0.295, 0.1935, 0.3889], ["Br", "2i", 0.2393, 0.1072, 0.6388], ["Br", "2i", 0.2859, 0.8535, 0.3298]], "relaxed_in": "r²SCAN+rVV10", "starting_structure": "a measured one from the Crystallography Open Database"}, "ground_state": {"method": "r²SCAN+rVV10", "program": "dft", "energy_above_hull_meV_per_atom": 478, "magnetic_order": "none"}, "notes_on_the_results": {"notes": ["The undoped crystal's own electrons and holes change the coefficient by 10 μV/K or more up to 10¹⁸ per cm³ at 300 K, up to 10²⁰ at 600 K and up to 10²⁰ at 900 K, and the second set's often at heavier doping and lower temperature too. Those values, of which some even have their sign reversed, hang on the gap, and on giving electrons and holes the same relaxation time. r²SCAN usually makes a gap too narrow. HSE06 gives these bands a gap of 0.55 eV.", "The bands have a gap of 0.32 eV, against a gap of 0.32 eV without spin–orbit coupling.", "Within 0.3 eV of their bottom, the conduction bands have minima at a point near k = (0.53, 0.3, −0.19) (2 valleys). Here k is in the reciprocal axes of the conventional cell. Valleys with a barrier of under 15 meV between them count as one. Where two bands cross, the interpolation can make the crossing look like a valley.", "The sums count the calculated bands' states within 1.2 eV of the band edges, with BoltzTraP2's limit on the Fermi function's argument (fd._FD_XMAX) set to 60. For the second set, our script finds the mean squared velocity at each energy in bins of 0.005 meV, on up to eight randomly shifted k-meshes.", "BoltzTraP2 interpolated the bands from 1,204 k-points that symmetry leaves distinct, and misses further points near the edges by about 1 meV. The crystal's lattice planes lie up to 11.1 Å apart, so each k-point near a band edge was put on a line of 16 across the zone, at right angles to those planes. As a check, the sums were repeated with lines of half as many, and with a Fourier series that is smoother from one line to the next, each time with other random shifts. That changes the given tables of Seebeck coefficients and conductivities by 1% or less, with a coefficient's size taken as at least 86 μV/K and at most 500.", "The undoped values hang on the gap, and the coefficient above all on the assumption that electrons and holes have the same relaxation time. At 300 K the two sets disagree even in its sign, so the bands alone don't settle it."]}, "run_times": {"this_property": ["r²SCAN single point, 2 runs (42 atoms): 16 s (24 k-points) and 22 s (80 k-points) on 16 vCPUs (AMD EPYC).", "r²SCAN single point with band energies, 3 runs (42 atoms, 48 k-points): from 14 s (bands at 15 k-points) to 34 s (bands at 146 k-points) on 16 vCPUs (AMD EPYC), summing to 66 s.", "r²SCAN+SOC single point with band energies, 3 runs (42 atoms, 32 k-points): from 53 s (bands at 100 k-points) to 3.5 min (bands at 101 k-points) on 16 vCPUs, summing to 6.0 min.", "r²SCAN+SOC single point with band energies, 6 runs (42 atoms, 32 k-points): from 2.5 min (bands at 168 k-points) to 4.5 min (bands at 167 k-points) on 16 vCPUs (Intel Xeon), summing to 21 min.", "BoltzTraP2, band interpolation and Boltzmann transport, 3 runs (42 atoms, 6 bands): from 4 s (604 irreducible k-points) to 17 s (1,204 irreducible k-points) on 4 vCPUs (AMD EPYC), summing to 35 s.", "BoltzTraP2, band interpolation and search for valleys (42 atoms, 6 bands, 203 irreducible k-points): 2 s on 4 vCPUs (Intel Xeon).", "Together these used 7.7 vCPU-hours."]}}